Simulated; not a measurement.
{"material": "amorphous SiO₂/largely crystalline HfO₂ with an oxide layer of 50% Mo and 50% Zr", "family": "dipole layers between amorphous silica and largely crystalline hafnia", "design": {"dopant": "Zr", "codopant": "Mo", "share": 50}, "added_cations_1e14_per_cm2": {"Mo": 3.63, "Zr": 3.63}, "method": "Learned potentials made this structure. NEP89 quenched the two films, and PET-MAD relaxed them, and then, with every mass set to 25 u, melted the middle of the stack at 5000 K, held it at 3200 K for 4.5 ps, cooled it to 1400 K in 9 ps and then to 100 K, and relaxed it. r²SCAN at 500 eV (PAW, Γ point, dipole correction) then relaxed it for up to 12 steps, towards 0.12 eV/Å. Atoms tagged 0 stayed where the potentials put them, and those tagged 2 moved as one body. The undoped stacks' and crystalline oxides' values were calculated beforehand in the DFT code, with the same PAW files. A threshold shift is the vacuum step of a blank, which is the same stack with a layer of HfO₂, less this stack's.", "check_against_measurements": "This method missed its check: for six elements, differences between mean shifts were 0.32 V off, where 0.25 was allowed and predicting no change gives 0.44. That supports a large change's direction, and not its size. The other quantities are unchecked. No measured shift was compared for Mo. No measured shift was compared for Zr.", "limits": "There is no silicon channel, gate metal or fixed charge, and the layer was put at the interface by hand. The potentials have no explicit long-range electrostatics. PET-MAD's energies favour large dipoles more than r²SCAN's do, so it probably exaggerates differences between layers. The slab's free faces can set its gap. The melt's height is fixed by an assumed volume for each oxide, which the added thickness mostly repeats.", "note": "This is one small glass. Its step scatters from glass to glass by 0.6 to 1.2 V, depending on the layer, so only the mean of many is a prediction. A state's shares are as the DFT code divides it among the atoms, and another division would give other shares.", "zero_of_the_shifts": "The blank only adds HfO₂ to HfO₂, which should shift nothing, yet its vacuum step lies 0.26 ± 0.05 V from that of the stack with no layer, for an unknown cause. So the zero of these shifts is unsure by about that much, and those from the blank were mostly more negative than the measured ones. This layer's mean shift is negative from the blank and positive from the stack with no layer, so the calculation doesn't show which way it moves a threshold.", "threshold_shift_of_all_cells_V": {"mean": -0.153, "standard_error": 0.071, "cells": 123, "mean_from_the_stack_with_no_layer": 0.115}, "r2SCAN": {"vacuum_step_hafnia_less_silica_eV": -0.955, "slab_gap_eV": 2.176, "highest_filled_state_shares": {"O": 0.95, "Si": 0.0, "Hf": 0.05, "Mo": 0.0, "Zr": 0.0}, "lowest_empty_state_shares": {"O": 0.39, "Si": 0.01, "Hf": 0.03, "Mo": 0.56, "Zr": 0.01}, "threshold_shift_V": -0.34, "largest_force_left_eV_per_angstrom": 0.095, "dopants": {"Mo": {"effective_coordination_number": 3.97, "oxygen_bond_angstrom": 1.786, "share_of_its_oxygens_on_Si": 0.12, "share_of_its_oxygens_on_Hf": 0.47}, "Zr": {"effective_coordination_number": 5.16, "oxygen_bond_angstrom": 2.072, "share_of_its_oxygens_on_Si": 0.23, "share_of_its_oxygens_on_Hf": 0.64}}, "Si_O_Si_bridges": 43, "oxygens_on_one_Si": 10, "O_O_bonds": 0}, "structure_from_the_learned_potentials": {"cell_angstrom": [10.5, 10.5, 30.0], "elements": "O O Si O O O O Si O O O Si O O O Si O Si Si O O O O O O O Si O Si Si O O O Si O O Si O Si O Si O O O O Si O O Si O Si O O O O Si O O Si O O Si Si O O Si Si O Si Si O O O O Hf O O O O O O O O O Hf Hf O Hf Hf O O Hf O Hf O O O Hf O Hf Hf O O O O O O Hf Hf O O O Hf Hf O O Hf O Hf O O Hf O O O Hf O O O O Hf Hf O Hf O O O Hf O O O O Hf Hf Mo Zr Mo O O O Mo O O O O Zr Mo Zr O O Zr O O O O O O O O O O O", "tags": "1000100110000110010010110010011010101111100110011111001110000100111100112212111222122212111221121121212122212211121212112222122111122211211121211111111111111111111111111111", "positions_angstrom": [[6.597, 9.939, 9.436], [10.329, 9.98, 5.494], [3.38, 1.358, 6.197], [6.757, 5.049, 8.39], [0.816, 9.305, 9.949], [6.169, 8.656, 5.693], [4.841, 9.188, 7.876], [2.216, 3.08, 11.689], [2.837, 9.446, 21.04], [3.032, 5.545, 5.268], [8.821, 7.913, 5.57], [7.364, 7.682, 6.237], [7.902, 3.769, 6.422], [7.282, 7.577, 10.362], [0.887, 7.58, 14.787], [0.332, 0.782, 6.312], [10.494, 8.426, 7.602], [3.882, 2.13, 9.27], [10.331, 9.633, 8.691], [9.469, 2.91, 8.418], [9.463, 4.612, 10.616], [4.723, 3.605, 9.018], [3.382, 7.22, 13.828], [4.432, 0.669, 9.891], [10.488, 4.592, 6.714], [1.016, 7.548, 5.303], [0.464, 5.245, 10.648], [3.54, 8.05, 5.931], [9.413, 3.357, 6.857], [5.818, 7.183, 10.963], [9.413, 1.999, 10.879], [0.295, 0.471, 7.915], [1.489, 4.536, 11.671], [10.304, 8.426, 5.972], [4.767, 8.355, 10.38], [1.853, 0.997, 5.876], [0.465, 8.406, 11.247], [5.874, 7.138, 12.563], [4.753, 3.143, 13.606], [7.226, 3.371, 10.17], [9.953, 1.946, 12.432], [9.912, 2.078, 5.99], [6.963, 6.157, 5.933], [3.468, 7.713, 17.309], [1.019, 4.824, 9.212], [3.625, 4.202, 6.035], [1.872, 6.428, 7.434], [0.515, 6.829, 10.918], [7.567, 8.676, 9.212], [2.613, 2.517, 10.209], [6.026, 4.378, 9.631], [1.089, 2.133, 12.402], [3.558, 1.579, 7.804], [3.666, 2.724, 5.345], [3.884, 3.129, 14.973], [5.015, 9.703, 9.421], [3.644, 3.244, 12.431], [4.324, 0.111, 5.73], [2.386, 6.914, 5.95], [5.187, 4.408, 6.402], [7.48, 7.823, 7.836], [8.859, 9.602, 13.013], [4.714, 9.126, 6.274], [2.556, 3.998, 7.258], [5.511, 5.613, 10.554], [8.863, 3.222, 9.953], [4.281, 3.954, 16.321], [4.231, 5.556, 15.884], [6.7, 4.818, 6.779], [1.29, 4.928, 7.67], [9.496, 8.676, 11.859], [8.901, 9.541, 9.325], [6.393, 5.686, 24.667], [1.143, 8.44, 22.907], [2.356, 5.899, 17.258], [1.135, 5.712, 22.715], [9.182, 6.894, 16.769], [7.877, 0.665, 15.326], [5.319, 7.426, 20.383], [4.647, 8.442, 22.895], [4.646, 0.466, 22.71], [6.394, 0.436, 24.663], [9.946, 4.495, 21.044], [2.891, 5.687, 24.661], [9.896, 9.56, 23.204], [8.141, 1.723, 24.3], [7.82, 2.324, 20.302], [8.142, 6.972, 24.297], [2.493, 8.342, 19.133], [8.13, 1.366, 17.948], [5.074, 1.712, 19.252], [4.643, 1.724, 24.294], [4.642, 3.19, 22.904], [6.05, 1.508, 17.615], [6.315, 4.509, 21.154], [9.893, 8.124, 24.732], [6.255, 7.541, 17.537], [6.754, 8.321, 19.357], [6.391, 8.127, 24.719], [4.718, 5.559, 20.424], [4.643, 6.976, 24.288], [0.581, 7.364, 20.194], [6.391, 2.877, 24.728], [9.715, 9.656, 16.974], [1.139, 3.187, 22.904], [9.89, 5.682, 24.667], [8.149, 8.436, 22.906], [7.214, 5.672, 17.443], [9.888, 4.306, 23.197], [9.89, 2.875, 24.724], [1.068, 9.94, 19.131], [1.112, 7.603, 17.733], [8.099, 4.238, 20.303], [2.89, 4.308, 23.197], [8.16, 6.785, 19.152], [2.896, 8.126, 24.718], [4.928, 9.023, 16.964], [9.896, 0.434, 24.676], [8.259, 0.46, 20.618], [2.63, 1.456, 20.614], [2.89, 2.876, 24.724], [2.896, 9.559, 23.193], [8.148, 0.461, 22.719], [4.644, 5.712, 22.711], [0.861, 4.857, 18.596], [1.141, 1.723, 24.296], [2.897, 0.435, 24.661], [3.122, 3.987, 17.431], [5.653, 1.822, 13.471], [6.408, 10.0, 20.903], [7.936, 4.376, 14.184], [6.393, 4.308, 23.198], [8.139, 3.183, 22.904], [1.14, 6.974, 24.296], [10.441, 1.954, 16.479], [5.868, 5.147, 18.768], [8.14, 5.711, 22.715], [1.211, 5.46, 20.513], [3.927, 9.742, 18.776], [7.012, 5.982, 15.352], [1.138, 0.465, 22.715], [10.002, 10.045, 21.218], [6.4, 9.559, 23.193], [4.403, 0.304, 20.464], [9.11, 0.735, 16.59], [9.864, 7.933, 18.657], [1.076, 0.557, 20.56], [2.57, 9.593, 15.2], [5.751, 3.365, 16.76], [1.518, 8.908, 12.384], [9.782, 7.134, 15.047], [8.608, 4.373, 18.374], [6.34, 9.959, 18.133], [10.468, 1.754, 20.009], [8.966, 8.653, 14.393], [5.898, 10.489, 14.137], [2.843, 8.891, 13.673], [5.352, 6.589, 14.391], [5.162, 0.479, 16.102], [5.855, 4.389, 13.634], [10.255, 3.976, 17.117], [9.086, 3.034, 13.267], [8.552, 9.354, 19.374], [9.301, 5.878, 13.85], [0.781, 5.248, 16.04], [2.941, 4.565, 21.097], [2.919, 6.332, 19.366], [7.302, 9.901, 12.863], [9.731, 0.467, 13.092], [5.507, 8.547, 15.048], [8.533, 4.004, 15.958], [4.194, 9.88, 13.053]]}, "structure_after_r2SCAN": {"cell_angstrom": [10.5, 10.5, 30.0], "elements": "O O Si O O O O Si O O O Si O O O Si O Si Si O O O O O O O Si O Si Si O O O Si O O Si O Si O Si O O O O Si O O Si O Si O O O O Si O O Si O O Si Si O O Si Si O Si Si O O O O Hf O O O O O O O O O Hf Hf O Hf Hf O O Hf O Hf O O O Hf O Hf Hf O O O O O O Hf Hf O O O Hf Hf O O Hf O Hf O O Hf O O O Hf O O O O Hf Hf O Hf O O O Hf O O O O Hf Hf Mo Zr Mo O O O Mo O O O O Zr Mo Zr O O Zr O O O O O O O O O O O", "tags": "1000100110000110010010110010011010101111100110011111001110000100111100112212111222122212111221121121212122212211121212112222122111122211211121211111111111111111111111111111", "positions_angstrom": [[6.597, 9.933, 9.442], [10.329, 9.98, 5.494], [3.38, 1.358, 6.197], [6.757, 5.049, 8.39], [0.834, 9.301, 9.931], [6.169, 8.656, 5.693], [4.841, 9.188, 7.876], [2.235, 3.072, 11.677], [2.987, 9.413, 21.03], [3.032, 5.545, 5.268], [8.821, 7.913, 5.57], [7.364, 7.682, 6.237], [7.902, 3.769, 6.422], [7.294, 7.571, 10.365], [1.008, 7.574, 14.74], [0.332, 0.782, 6.312], [10.494, 8.426, 7.602], [3.883, 2.127, 9.268], [10.331, 9.633, 8.691], [9.469, 2.91, 8.418], [9.486, 4.602, 10.626], [4.723, 3.605, 9.018], [3.437, 7.211, 13.849], [4.433, 0.664, 9.886], [10.488, 4.592, 6.714], [1.016, 7.548, 5.303], [0.489, 5.238, 10.647], [3.54, 8.05, 5.931], [9.413, 3.357, 6.857], [5.83, 7.173, 10.959], [9.422, 1.992, 10.89], [0.295, 0.471, 7.915], [1.521, 4.535, 11.667], [10.304, 8.426, 5.972], [4.777, 8.34, 10.374], [1.853, 0.997, 5.876], [0.515, 8.399, 11.234], [5.893, 7.113, 12.56], [4.781, 3.114, 13.572], [7.239, 3.371, 10.167], [9.975, 1.932, 12.438], [9.912, 2.078, 5.99], [6.963, 6.157, 5.933], [3.596, 7.687, 17.306], [1.027, 4.81, 9.209], [3.625, 4.202, 6.035], [1.872, 6.428, 7.434], [0.548, 6.822, 10.902], [7.569, 8.672, 9.215], [2.601, 2.506, 10.191], [6.033, 4.371, 9.631], [1.108, 2.137, 12.402], [3.558, 1.579, 7.804], [3.666, 2.724, 5.345], [3.871, 3.105, 14.911], [5.016, 9.697, 9.423], [3.687, 3.222, 12.379], [4.324, 0.111, 5.73], [2.386, 6.914, 5.95], [5.187, 4.408, 6.402], [7.48, 7.823, 7.836], [8.932, 9.565, 13.044], [4.714, 9.126, 6.274], [2.556, 3.998, 7.258], [5.516, 5.608, 10.546], [8.878, 3.216, 9.959], [4.275, 3.889, 16.279], [4.263, 5.506, 15.872], [6.7, 4.818, 6.779], [1.29, 4.928, 7.67], [9.555, 8.667, 11.863], [8.902, 9.538, 9.326], [6.557, 5.662, 24.658], [1.307, 8.416, 22.898], [2.443, 5.911, 17.237], [1.299, 5.688, 22.706], [9.274, 6.959, 16.793], [7.923, 0.664, 15.322], [5.391, 7.424, 20.322], [4.811, 8.418, 22.886], [4.81, 0.442, 22.701], [6.558, 0.412, 24.654], [10.118, 4.444, 21.046], [3.055, 5.663, 24.652], [10.06, 9.536, 23.195], [8.306, 1.699, 24.29], [7.944, 2.317, 20.3], [8.306, 6.948, 24.288], [2.645, 8.32, 19.139], [8.247, 1.392, 17.928], [5.207, 1.714, 19.265], [4.807, 1.7, 24.284], [4.806, 3.166, 22.895], [6.16, 1.482, 17.615], [6.469, 4.526, 21.126], [10.057, 8.1, 24.722], [6.404, 7.576, 17.555], [6.89, 8.346, 19.39], [6.555, 8.103, 24.71], [4.856, 5.536, 20.402], [4.807, 6.952, 24.279], [0.718, 7.334, 20.194], [6.555, 2.853, 24.719], [9.834, 9.713, 16.958], [1.303, 3.163, 22.895], [10.054, 5.658, 24.658], [8.313, 8.412, 22.897], [7.328, 5.721, 17.46], [10.052, 4.282, 23.188], [10.054, 2.851, 24.715], [1.203, 9.89, 19.123], [1.235, 7.603, 17.725], [8.269, 4.22, 20.327], [3.054, 4.284, 23.188], [8.277, 6.817, 19.199], [3.06, 8.102, 24.709], [5.044, 9.014, 16.986], [10.06, 0.41, 24.667], [8.452, 0.469, 20.611], [2.756, 1.403, 20.591], [3.054, 2.852, 24.715], [3.06, 9.535, 23.184], [8.313, 0.437, 22.71], [4.808, 5.688, 22.702], [0.949, 4.853, 18.582], [1.305, 1.699, 24.287], [3.062, 0.411, 24.652], [3.081, 3.938, 17.352], [5.669, 1.783, 13.455], [6.577, 9.978, 20.9], [7.976, 4.364, 14.217], [6.557, 4.284, 23.189], [8.304, 3.159, 22.895], [1.304, 6.95, 24.286], [10.523, 1.992, 16.423], [5.934, 5.154, 18.688], [8.304, 5.687, 22.706], [1.359, 5.426, 20.5], [4.034, 9.752, 18.754], [7.051, 5.968, 15.369], [1.302, 0.441, 22.706], [10.169, 9.95, 21.207], [6.564, 9.535, 23.184], [4.546, 0.297, 20.452], [9.2, 0.766, 16.551], [10.009, 7.951, 18.69], [1.204, 0.497, 20.568], [2.602, 9.617, 15.174], [5.722, 3.27, 16.716], [1.604, 8.887, 12.34], [9.926, 7.081, 15.074], [8.727, 4.413, 18.396], [6.44, 9.978, 18.16], [10.526, 1.661, 20.05], [9.102, 8.602, 14.406], [5.958, 10.468, 14.156], [2.895, 8.882, 13.67], [5.389, 6.574, 14.396], [5.244, 0.436, 16.104], [5.886, 4.356, 13.64], [10.342, 3.981, 17.117], [9.11, 3.014, 13.287], [8.692, 9.396, 19.335], [9.372, 5.846, 13.886], [0.76, 5.332, 16.026], [3.098, 4.542, 21.081], [3.024, 6.287, 19.333], [7.369, 9.839, 12.91], [9.779, 0.452, 13.108], [5.562, 8.517, 15.059], [8.579, 3.993, 15.981], [4.257, 9.846, 13.047]]}, "run_times": ["melt and quench of 2 cells with the learned potential PET-MAD, 64 runs (172 atoms): 2,144 to 6,633 s each on 4 vCPUs (AMD EPYC, Intel Xeon).", "r²SCAN relaxation, 127 runs (172 atoms): 118 to 975 s each on 16 vCPUs (AMD EPYC, Intel Xeon).", "HSE06 single point, 4 runs (172 atoms): 532 to 841 s each on 16 vCPUs (AMD EPYC)."]}